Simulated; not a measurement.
{"formula": "MnMo6Te6", "space_group": "C2/m", "property": "magnetic moments under pressure", "method": {"name": "r²SCAN+rVV10, from cells of slightly less and more volume with the shape and atoms relaxed, at 0 K", "program": "dft", "known_error": "In our tests of r²SCAN on three strongly magnetic metals, the net moment's fall with pressure was within 12% of the measured one in two of them, but three times too small in YFe₂, and in 29 crystals whose d ln m/d ln V was 1 or more, another meta-GGA found no magnetic order in half, and typically differed by a factor of two in the rest."}, "notes": ["Its molecules, chains or layers are only weakly bound to one another, so the modulus, and any slope per GPa, is rough.", "The values leave out spin–orbit coupling.", "The remaining notes are on the crystal's structure and ground state.", "r²SCAN+rVV10 can give a metal moments that are too large, or that the real one lacks, and can choose the wrong order."], "caution": "The crystal's structure or ground state is in some doubt; see the notes after the results.", "values": {"log_moment_slope_with_log_volume": 0.05, "hydrostatic_bulk_modulus_GPa": 28.9}, "structure": {"cell": {"a": 17.84, "b": 4.551, "c": 9.327, "beta": 121.22}, "sites": [["Mn", "2a", 0, 0, 0], ["Mo", "4i", 0.1512, 0, 0.9283], ["Mo", "4i", 0.2874, 0, 0.8848], ["Mo", "4i", 0.3124, 0, 0.1888], ["Te", "4i", 0.1194, 0, 0.6003], ["Te", "4i", 0.1753, 0, 0.2586], ["Te", "4i", 0.4657, 0, 0.1725]], "relaxed_in": "r²SCAN+rVV10", "starting_structure": "a guess, made by putting other elements into another crystal's structure, and relaxing or resizing it with learned potentials"}, "ground_state": {"method": "r²SCAN+rVV10", "program": "dft", "energy_above_hull_meV_per_atom": 0, "magnetic_order": "ferromagnetic", "kind_of_order_is_decided_in_this_method": false}, "notes_on_the_results": {"notes": ["With 2% less and more volume (steps of 0.02 in ln V), and the shape and atoms relaxed, in the same magnetic order, the pressure changes by +0.65 and −0.51 GPa, which is a bulk modulus of 28.9 GPa. Each 1% of volume changes a by 0.19%, b by 0.07% and c by 0.55%, and the angles too.", "The integral of the spin density's size, which is 0.39 μB per atom, changes by −0.12% when squeezed and by +0.09% when stretched, so d ln m/d ln V is 0.05. The net moment changes by −0.008 and +0.005 μB per formula unit.", "The remaining notes are on the crystal's structure and ground state.", "The magnetic order is undecided, since the lowest states are too close to rank with confidence."]}, "run_times": {"this_property": ["r²SCAN+rVV10 relaxation in a fixed cell, 7 runs (13 atoms, 288 k-points, spin-polarised): from 37 s (3 steps) to 2.3 min (5 steps) on 16 vCPUs, summing to 9.5 min."]}}